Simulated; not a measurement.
{"formula": "HfSn", "space_group": "P2_13", "property": "surface energy and work function", "of": {"face": "(1 1 1)", "terminations": ["half a plane of Sn, with Hf at 0.33 Å beneath it as cut", "half a plane of Sn, with 3 Hf at 1.06 Å beneath it as cut"]}, "method": {"name": "r²SCAN on a slab", "program": "dft", "known_error": "In our r²SCAN tests, work functions were 0.2 eV too low on average and up to 0.7 (37 faces of 16 crystals), and five elements' mean surface energies within 21% of measurement; compounds' are untested."}, "notes": ["The surface stress is rough: in our test on one face of a metal, it went from 0.8 to 1.9 N/m with the mesh and the thickness.", "The cut leaves half of one plane on each side, and a face that ends in a whole plane can have very different values.", "The cut breaks 22.7 Hf–Sn (2.93 to 3.11 Å), 10.9 Hf–Hf (3.47 Å) and 10.9 Sn–Sn (3.49 Å) bonds per nm², for the two new faces together.", "The slab's two sides differ, so its energy and stress are their means, and any pair of numbers is in the order of the terminations.", "The slab is bare and stoichiometric. A learned potential (PET-OMat) chose its cut and starting positions, from which r²SCAN relaxed it, with its middle held. A reconstruction may have been missed, and no other thickness was tried.", "The values leave out spin–orbit coupling."], "caution": "Some of these results are doubtful; see the notes after them.", "values": {"mean_surface_energy_J_per_m2": 1.42, "work_function_eV": [3.88, 3.97], "mean_tensile_surface_stress_averaged_over_directions_N_per_m": 1.5, "outer_atoms_move_out_from_slab_middle_A": [{"Sn": 0.22}, {"Sn": 0.15}]}, "structure": {"cell": {"a": 5.643}, "sites": [["Hf", "4a", 0.107, 0.107, 0.107], ["Sn", "4a", 0.4066, 0.4066, 0.4066]], "relaxed_in": "r²SCAN", "starting_structure": "a measured one from the Crystallography Open Database", "slab": {"atoms": 64, "thickness_A": 13.0, "surface_cell": {"a": 7.98, "b": 13.82, "gamma": 90.0}}}, "ground_state": {"method": "r²SCAN", "program": "dft", "energy_above_hull_meV_per_atom": 98, "magnetic_order": "none"}, "notes_on_the_results": {"notes": ["Relaxing moves Sn atoms by up to 1.1 Å, so the values are of a face that has rearranged, and may no longer end as it was cut.", "Another cut of this face gives 1.43 J/m², as the mean of its two sides."]}, "run_times": {"this_property": ["The learned potential PET-OMat, first guess at the structure, which DFT may not use (8 atoms): 10 s on 4 vCPUs (AMD EPYC).", "The learned potential PET-OMat, screening and relaxations of candidate slabs, 3 runs (at most 112 atoms): from 42 s (1 face) to 1.9 min (8 faces) on 16 vCPUs, summing to 4.1 min.", "r²SCAN relaxation in a fixed cell, 3 runs (cell with vacuum): from 54 s (32 atoms, 25 k-points, 7 steps) to 12 min (64 atoms, 15 k-points, 8 steps) on 16 vCPUs, summing to 14 min.", "r²SCAN relaxation in a fixed cell (24 atoms, 35 k-points, cell with vacuum, 7 steps): 5.2 min on 4 vCPUs (Intel Xeon 6975P-C).", "r²SCAN single point, 4 runs: from 45 s (24 atoms, 100 k-points, cell with vacuum) to 5.6 min (64 atoms, 28 k-points, cell with vacuum) on 16 vCPUs, summing to 11 min.", "r²SCAN single point, 4 runs: from 91 s (8 atoms, 1,200 k-points) to 2.8 min (8 atoms, 980 k-points) on 4 vCPUs, summing to 8.9 min.", "Together these used 8.7 vCPU-hours.", "These runs were for 4 cuts of its faces together."]}}